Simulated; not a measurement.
{"formula": "Mo2C", "space_group": "P-31m", "property": "core-level shift in X-ray photoemission", "of": {"line": "Mo 3d", "reference": "molybdenum, in space group 229"}, "method": {"name": "r²SCAN without spin–orbit coupling, with a core electron lifted to the Fermi level on one atom in a supercell of 54 atoms, and the valence electrons relaxed (ΔSCF). Our own script subtracts the reference crystal's result", "program": "VASP 6.6.1", "known_error": "In our tests on 43 lines of metals it missed the measured shifts by 0.3 eV on average, and Pd's and Pt's in intermetallics were about 0.6 too high."}, "notes": ["A positive shift is a higher binding energy than the reference's. The initial-state part is from the level's depth in the ground state, and the screening part is positive where the hole is screened less well than in the reference. Satellites, vibrations and surfaces are left out.", "The level's depth is from the crystal's own cell, and the screening part from two runs of the supercell with the same settings, with the hole and without. There the hole's atom is a species of its own, and the others may have softer PAW files.", "The reference was calculated at its measured structure."], "values": {"binding_energy_from_the_fermi_level_eV": 228.01, "binding_energy_shift_eV": 0.11, "initial_state_part_eV": 0.31, "screening_part_eV": -0.2, "counted_from": "the Fermi level", "reference_counted_from": "the Fermi level"}, "structure": {"cell": {"a": 5.214, "c": 4.756}, "sites": [["Mo", "6k", 0.3333, 0, 0.2485], ["C", "1a", 0, 0, 0], ["C", "2d", "1/3", "2/3", 0.5]], "relaxed_in": "r²SCAN", "starting_structure": "a calculated one from the Open Quantum Materials Database"}, "ground_state": {"method": "r²SCAN", "program": "our DFT code", "energy_above_hull_meV_per_atom": 19, "magnetic_order": "none"}, "notes_on_the_results": {"notes": ["The remaining notes are on the crystal's structure and ground state.", "The crystal lies 19 meV per atom above another structure of this formula, one from the Materials Project in space group Pbcn."]}, "run_times": {"this_property": ["VASP, r²SCAN ground state with its core levels, 2 runs: 26 s (1 atom, 24×24×24 k-mesh) and 2.2 min (9 atoms, 1,100 k-points) on 16 vCPUs.", "VASP, r²SCAN ΔSCF core-level binding energy from a ground state and a core-hole run, 2 runs: 4.3 min (27 atoms, 4×4×4 k-mesh) and 21 min (54 atoms, 48 k-points) on 16 vCPUs.", "Together these used 7.4 vCPU-hours.", "Its runs, timed or not, include those on its reference."]}}